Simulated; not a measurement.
{"formula": "CsSnSe3", "space_group": "P-1", "property": "point defect", "of": {"defect": "Cl on Se's site", "site": ["Se", "2i", 0.3358, 0.2091, 0.9476]}, "method": {"name": "r²SCAN+rVV10 supercell at one k-point, searched from several starting structures in PBEsol, corrected for its size, and set against HSE06's band edges", "program": "VASP 6.6.1, with our DFT code for the band edges and the permittivity, and pydefect 0.10.1 for the correction"}, "notes": ["Charges from +1 to −1 were calculated, in a supercell of 50 atoms whose images lie 12.0 Å apart. There, at one mean-value k-point, away from Γ, VASP relaxed 13 defect structures with PBEsol, and then, with r²SCAN+rVV10, the best at each charge that the defect held. A relaxation stops, often at its first step in the second functional, once it is predicted to gain under 4 meV more in the first or 8 meV in the second, and that gain is counted. One that runs out of steps may have up to 50 meV left. The size correction (after Kumagai and Oba) uses a static permittivity of 6.0 to 12.9 by axis. Of three sites it is on the one that is lowest at a charge of +1, by 0.09 and 0.22 eV in PBEsol. Its other charges were started only there, and on another site its levels may differ.", "Only the nearest neighbours are listed, so longer bonds may be left out.", "The remaining notes are on the crystal's structure and ground state.", "The gap in r²SCAN+rVV10 is typically 20 to 30% too narrow, by our tests."], "caution": "Some of these results are doubtful; see the notes after them.", "values": {"host_band_gap_eV": 1.89, "stable_charges": null, "transition_levels": [{"charges": "+1/0", "above_valence_band_eV": null, "below_conduction_band_eV": null}, {"charges": "0/-1", "above_valence_band_eV": null, "below_conduction_band_eV": null}], "formation_energy_with_fermi_level_at_valence_band_top_eV": {"+1": -0.2, "0": null, "-1": 2.92}, "formation_energy_with_fermi_level_in_mid_gap_eV": null, "growth_for_these_energies": {"favours_the_defect": "most", "chemical_potentials_from_elements_at_0_K_eV": {"Cl": -1.91, "Se": 0.0}, "in_equilibrium_with": ["solid CsCl from the Materials Project", "solid SnSe₂ from the Materials Project"]}, "unpaired_electrons": {"+1": 0, "0": 1, "-1": 0}}, "structure": {"cell": {"a": 7.13, "b": 7.112, "c": 8.08, "alpha": 93.55, "beta": 115.83, "gamma": 109.27}, "sites": [["Cs", "2i", 0.231, 0.1892, 0.3693], ["Sn", "2i", 0.2236, 0.5143, 0.9271], ["Se", "2i", 0.1851, 0.6228, 0.6148], ["Se", "2i", 0.228, 0.6986, 0.2115], ["Se", "2i", 0.3358, 0.2091, 0.9476]], "relaxed_in": "r²SCAN+rVV10", "starting_structure": "a calculated one from the Materials Project"}, "ground_state": {"method": "r²SCAN+rVV10", "program": "our DFT code", "energy_above_hull_meV_per_atom": 0, "magnetic_order": "none"}, "notes_on_the_results": {"notes": ["Aligned by the mean electrostatic potential, HSE06's valence-band top lies 0.33 eV below r²SCAN+rVV10's, and its conduction-band bottom 0.23 eV above r²SCAN+rVV10's, whose gap is 1.33 eV with the supercell's settings. These values leave out spin–orbit coupling, which hardly changes the ground state's gap. Unless it is said below, a deep level stays put while those edges move, so its depth changes by that edge's shift.", "At a charge of +1, it has 1 Sn at 2.48 Å, where Se had 2 Sn at 2.54 to 2.77 Å (of which 1 Sn is now 3.23 Å away), and lies 0.3 Å off the site. At a charge of −1, it has 4 Se at 3.11 to 3.79 Å, 2 Sn at 3.17 Å and 2 Cs at 3.53 Å, where Se had 2 Sn at 2.54 to 2.77 Å, 1 Cs at 3.67 Å and 1 Se at 3.74 Å, and lies 0.9 Å off the site. At a charge of 0 the defect has the localised electron. 28% of its orbital is on one Sn, with 42% in all on four Se and 8% on one Cl nearby. The Sn's bond to Cl, of 2.48 Å, lengthens by 0.17 Å, and its 4 bonds to Se, of 2.53 to 2.74 Å, lengthen by 0.11 Å.", "The following capture's numbers are only for information, and aren't settled, since the energy of one of its two charges isn't. At a charge of 0 the defect can capture a hole from the valence-band top, which frees 1.48 eV. The atoms then move, by 3.9 amu^½ Å in mass-weighted distance, and give 0.45 eV to phonons, so the emission peaks at 1.03 eV. Of that relaxation, 0.10 eV is the correction for the cell's size, mostly for the ions' polarisation beyond it. The motion and its forces are only those within the cell. By the forces that set off that motion, the phonons' mean energy is 20 meV, and so the Huang–Rhys factor is 23. That makes the band 0.22 eV wide at half its height in the cold, and 0.37 eV at 300 K. The two states' parabolas cross 0.58 eV up, which is the classical barrier to capture without light. Any error in HSE06's gap passes into these energies.", "At a charge of 0 the electron is loosely trapped. In our tests such ones came out up to 1.1 eV deeper than in HSE06, so that charge's energy and levels aren't settled. That charge may be the lowest in mid-gap, so the energy there isn't settled.", "These numbers aren't settled, and are only for information. The charges that came out stable are +1, 0 and −1. With the Fermi level at the valence-band top, the formation energy came out at 1.27 eV at a charge of 0. A localised carrier's energy is from an orbital of the distorted cell without it, and moves with its band edge from r²SCAN to HSE06. Counted from the valence-band top, the runs put the level (+1/0) at 1.48 eV and the level (0/−1) at 1.64 eV. In mid-gap the formation energy came out at 0.74 eV.", "Cl₂ is taken as no richer than at 1000 K and 1 bar, and all else is at 0 K. With the Fermi level less than 0.20 eV above the valence-band top its energy is below zero, so it would form until it had pushed the Fermi level back."], "on_the_method": {"known_error": "Twenty donors' levels were 0.15 eV from measured ones on average, but the seven deeper than 0.1 eV were 0.4 off and the worst 1.4; formation energies were 0.5 eV off for Schottky and Frenkel pairs, nearly all in halides, and a like calculation of neutral oxygen vacancies was 0.8 eV off."}}, "run_times": {"this_property": ["Our DFT code, r²SCAN single point, 2 runs (10 atoms): 12 s (36 k-points) and 38 s (144 k-points) on 4 vCPUs (Intel Xeon 6975P-C).", "Our DFT code, r²SCAN single point with band energies, 4 runs (10 atoms): from 12 s (36 k-points, bands at 15 k-points) to 54 s (36 k-points, bands at 146 k-points) on 4 vCPUs (Intel Xeon), summing to 2.1 min.", "Our DFT code, HSE06 single point with band energies (10 atoms, 48 k-points, bands at 1 k-point): 1.9 min on 32 vCPUs (AMD EPYC).", "Our DFT code, r²SCAN DFPT Γ-point phonons, permittivity and Born charges with their ground state (10 atoms, 48 k-points, further k-points of its own for the field's response): 4.0 min on 4 vCPUs (AMD EPYC 9R45).", "pydefect, finite-size charge corrections, 23 runs: 2 to 4 s each on 4 vCPUs, summing to 65 s.", "Its runs, timed or not, include those on the perfect crystal, and any on an element, but not those behind its hull of competing phases."]}}